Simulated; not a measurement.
{"material": "amorphous SiO₂/largely crystalline HfO₂ with an oxide layer of 50% Be and 50% Ge", "family": "dipole layers between amorphous silica and largely crystalline hafnia", "design": {"dopant": "Be", "codopant": "Ge", "share": 50}, "added_cations_1e14_per_cm2": {"Be": 3.63, "Ge": 3.63}, "method": "Learned potentials made this structure. NEP89 quenched the two films, and PET-MAD relaxed them, and then, with every mass set to 25 u, melted the middle of the stack at 5000 K, held it at 3200 K for 4.5 ps, cooled it to 1400 K in 9 ps and then to 100 K, and relaxed it. r²SCAN at 500 eV (PAW, Γ point, dipole correction) then relaxed it for up to 12 steps, towards 0.12 eV/Å. Atoms tagged 0 stayed where the potentials put them, and those tagged 2 moved as one body. The undoped stacks' and crystalline oxides' values were calculated beforehand in the DFT code, with the same PAW files. A threshold shift is the vacuum step of a blank, which is the same stack with a layer of HfO₂, less this stack's.", "check_against_measurements": "This method missed its check: for six elements, differences between mean shifts were 0.32 V off, where 0.25 was allowed and predicting no change gives 0.44. That supports a large change's direction, and not its size. The other quantities are unchecked. No measured shift was compared for Be. No measured shift was compared for Ge.", "limits": "There is no silicon channel, gate metal or fixed charge, and the layer was put at the interface by hand. The potentials have no explicit long-range electrostatics. PET-MAD's energies favour large dipoles more than r²SCAN's do, so it probably exaggerates differences between layers. The slab's free faces can set its gap. The melt's height is fixed by an assumed volume for each oxide, which the added thickness mostly repeats.", "note": "This is one small glass. Its step scatters from glass to glass by 0.6 to 1.2 V, depending on the layer, so only the mean of many is a prediction. A state's shares are as the DFT code divides it among the atoms, and another division would give other shares.", "zero_of_the_shifts": "The blank only adds HfO₂ to HfO₂, which should shift nothing, yet its vacuum step lies 0.26 ± 0.05 V from that of the stack with no layer, for an unknown cause. So the zero of these shifts is unsure by about that much, and those from the blank were mostly more negative than the measured ones.", "threshold_shift_of_all_cells_V": {"mean": 0.158, "standard_error": 0.072, "cells": 126, "mean_from_the_stack_with_no_layer": 0.423}, "r2SCAN": {"vacuum_step_hafnia_less_silica_eV": -1.032, "slab_gap_eV": 3.57, "highest_filled_state_shares": {"O": 0.94, "Si": 0.0, "Hf": 0.06, "Be": 0.0, "Ge": 0.0}, "lowest_empty_state_shares": {"O": 0.55, "Si": 0.03, "Hf": 0.19, "Be": 0.02, "Ge": 0.22}, "threshold_shift_V": 0.485, "largest_force_left_eV_per_angstrom": 0.077, "dopants": {"Be": {"effective_coordination_number": 3.15, "oxygen_bond_angstrom": 1.559, "share_of_its_oxygens_on_Si": 0.27, "share_of_its_oxygens_on_Hf": 0.73}, "Ge": {"effective_coordination_number": 3.99, "oxygen_bond_angstrom": 1.758, "share_of_its_oxygens_on_Si": 0.33, "share_of_its_oxygens_on_Hf": 0.53}}, "Si_O_Si_bridges": 44, "oxygens_on_one_Si": 8, "O_O_bonds": 0}, "structure_from_the_learned_potentials": {"cell_angstrom": [10.5, 10.5, 28.0], "elements": "O O Si Si O O O O O Si O O O Si Si Si O O Si O Si O O Si O Si O Si O O O O O O O Si Si O Si O Si Si Si O O O Si Si O Si O O O O Si O O Si O O O O O O Si O O O O O Si O Hf O O O O Hf Hf Hf O O O O O Hf O Hf O Hf O O O O Hf Hf O O Hf O O O Hf Hf Hf O O O O Hf O O Hf O O Hf Hf O O O O O O O O Hf O Hf O O O O Hf O O O Hf Hf O Hf O O Hf O Be O O O O O O O Be Ge Ge Ge Ge O O Be O O O Be", "tags": "01011100010100111110101100111011011000000010000101000001101110110101001122121222111121212111222212121112122211222112112212211112111212212221121211111111111111111111", "positions_angstrom": [[4.548, 9.423, 6.053], [9.936, 3.562, 9.067], [1.286, 8.733, 8.662], [0.696, 2.626, 9.459], [3.306, 2.007, 13.119], [3.378, 1.342, 10.509], [8.358, 1.677, 8.223], [8.595, 7.397, 7.516], [8.01, 4.345, 7.328], [4.787, 6.806, 9.95], [7.079, 8.586, 5.563], [0.473, 1.657, 10.733], [4.397, 6.359, 8.44], [4.321, 5.8, 6.943], [5.657, 9.064, 11.623], [3.411, 0.78, 12.015], [8.913, 8.549, 9.874], [10.055, 5.92, 14.052], [10.388, 7.257, 13.143], [0.946, 1.65, 8.205], [9.344, 7.276, 8.956], [2.76, 8.645, 7.974], [6.213, 1.365, 9.607], [6.075, 2.7, 10.548], [8.089, 6.135, 5.337], [7.242, 4.876, 5.984], [9.03, 7.81, 12.452], [3.482, 2.641, 9.552], [4.624, 10.215, 12.13], [6.336, 0.711, 5.081], [5.174, 8.387, 10.212], [3.435, 6.548, 10.812], [6.229, 2.314, 7.12], [7.93, 2.657, 13.561], [8.012, 5.252, 12.165], [0.662, 1.818, 6.594], [0.393, 9.435, 5.987], [3.767, 2.085, 8.055], [6.037, 2.273, 5.523], [2.039, 2.406, 6.018], [8.977, 3.139, 7.792], [6.831, 1.205, 8.121], [0.766, 0.115, 11.147], [0.237, 0.528, 5.688], [6.647, 10.227, 7.5], [4.456, 2.57, 5.382], [3.451, 2.866, 6.637], [8.712, 9.023, 11.403], [1.895, 8.942, 5.545], [2.491, 6.22, 12.084], [9.952, 2.892, 6.509], [6.951, 3.549, 5.011], [3.434, 4.455, 6.92], [9.718, 8.455, 5.394], [8.378, 7.651, 5.929], [4.74, 3.518, 10.04], [2.079, 3.463, 9.645], [3.227, 8.516, 6.4], [9.846, 10.131, 11.757], [0.967, 6.85, 11.994], [1.962, 0.044, 12.248], [3.613, 6.975, 6.073], [7.329, 3.697, 10.214], [6.135, 6.019, 10.434], [6.135, 9.835, 6.002], [8.727, 5.978, 9.728], [0.512, 7.299, 8.838], [0.482, 8.385, 14.171], [0.296, 9.447, 7.6], [5.799, 5.492, 6.377], [7.554, 5.26, 10.587], [1.289, 9.612, 9.995], [1.473, 0.107, 21.459], [5.308, 8.861, 20.98], [9.106, 8.375, 18.555], [0.104, 0.11, 22.932], [1.148, 7.179, 19.381], [9.31, 1.856, 22.559], [1.472, 7.107, 21.458], [9.31, 8.855, 22.562], [1.405, 3.641, 19.323], [5.66, 2.88, 14.801], [1.241, 0.268, 19.37], [5.316, 1.22, 16.917], [5.353, 7.11, 22.938], [0.479, 9.029, 18.623], [8.165, 0.106, 22.988], [0.714, 4.624, 15.305], [2.585, 1.857, 21.176], [7.973, 3.946, 17.402], [9.932, 3.413, 16.302], [2.33, 3.611, 14.739], [0.105, 7.11, 22.933], [8.164, 3.607, 22.986], [4.057, 8.855, 22.563], [6.721, 7.107, 21.464], [1.164, 5.604, 16.895], [0.058, 5.362, 20.975], [7.231, 8.762, 18.466], [7.833, 1.857, 21.176], [3.832, 6.648, 18.89], [8.905, 10.411, 14.633], [2.495, 1.502, 15.088], [1.472, 3.607, 21.459], [2.421, 1.907, 18.834], [8.164, 7.106, 22.989], [5.353, 0.109, 22.937], [7.834, 5.358, 21.175], [10.166, 3.473, 13.757], [0.54, 5.374, 18.766], [7.835, 8.856, 21.176], [5.353, 3.609, 22.938], [4.057, 5.356, 22.564], [3.454, 10.352, 15.124], [6.842, 3.474, 19.05], [4.058, 1.856, 22.565], [5.103, 9.742, 16.025], [6.073, 4.85, 16.919], [0.058, 8.861, 20.976], [5.307, 5.362, 20.981], [7.205, 9.594, 11.563], [0.104, 3.608, 22.931], [2.912, 3.608, 22.986], [2.17, 1.935, 16.94], [2.339, 8.87, 17.811], [5.52, 1.674, 18.835], [9.159, 5.118, 18.319], [6.722, 0.106, 21.465], [7.225, 9.251, 16.476], [4.18, 3.33, 18.835], [5.103, 5.425, 14.014], [2.913, 0.106, 22.987], [5.153, 5.293, 18.883], [0.058, 1.862, 20.974], [2.586, 8.857, 21.172], [5.178, 8.967, 17.876], [9.309, 5.357, 22.561], [6.721, 3.607, 21.464], [5.306, 1.862, 20.98], [9.249, 1.986, 14.943], [0.04, 9.738, 16.778], [2.912, 7.106, 22.986], [3.704, 8.672, 19.075], [2.585, 5.357, 21.174], [7.567, 10.064, 15.258], [6.814, 0.109, 19.319], [5.877, 2.29, 12.063], [7.749, 2.151, 16.357], [7.79, 4.836, 15.051], [6.379, 0.429, 14.752], [4.925, 7.846, 15.43], [0.622, 0.91, 14.676], [6.268, 1.702, 15.782], [4.681, 7.143, 13.916], [10.494, 9.75, 15.1], [8.672, 4.406, 13.494], [6.015, 4.556, 15.165], [6.553, 6.938, 19.249], [5.725, 7.892, 12.747], [6.401, 2.232, 13.46], [3.892, 0.508, 19.153], [3.041, 7.062, 13.379], [2.472, 4.655, 12.344], [2.821, 3.536, 13.238]]}, "structure_after_r2SCAN": {"cell_angstrom": [10.5, 10.5, 28.0], "elements": "O O Si Si O O O O O Si O O O Si Si Si O O Si O Si O O Si O Si O Si O O O O O O O Si Si O Si O Si Si Si O O O Si Si O Si O O O O Si O O Si O O O O O O Si O O O O O Si O Hf O O O O Hf Hf Hf O O O O O Hf O Hf O Hf O O O O Hf Hf O O Hf O O O Hf Hf Hf O O O O Hf O O Hf O O Hf Hf O O O O O O O O Hf O Hf O O O O Hf O O O Hf Hf O Hf O O Hf O Be O O O O O O O Be Ge Ge Ge Ge O O Be O O O Be", "tags": "01011100010100111110101100111011011000000010000101000001101110110101001122121222111121212111222212121112122211222112112212211112111212212221121211111111111111111111", "positions_angstrom": [[4.548, 9.423, 6.053], [9.943, 3.559, 9.06], [1.286, 8.733, 8.662], [0.705, 2.629, 9.457], [3.379, 1.946, 13.098], [3.385, 1.308, 10.492], [8.358, 1.677, 8.223], [8.595, 7.397, 7.516], [8.01, 4.345, 7.328], [4.827, 6.768, 9.953], [7.079, 8.586, 5.563], [0.484, 1.662, 10.732], [4.397, 6.359, 8.44], [4.321, 5.8, 6.943], [5.653, 8.995, 11.62], [3.42, 0.729, 11.993], [8.908, 8.529, 9.883], [10.168, 5.926, 14.064], [10.493, 7.243, 13.127], [0.946, 1.65, 8.205], [9.349, 7.268, 8.956], [2.76, 8.645, 7.974], [6.22, 1.351, 9.608], [6.106, 2.687, 10.549], [8.089, 6.135, 5.337], [7.242, 4.876, 5.984], [9.121, 7.791, 12.456], [3.492, 2.623, 9.561], [4.629, 10.16, 12.102], [6.336, 0.711, 5.081], [5.197, 8.355, 10.183], [3.518, 6.482, 10.865], [6.229, 2.314, 7.12], [8.077, 2.627, 13.534], [8.092, 5.208, 12.159], [0.662, 1.818, 6.594], [0.393, 9.435, 5.987], [3.767, 2.085, 8.055], [6.037, 2.273, 5.523], [2.039, 2.406, 6.018], [8.977, 3.139, 7.792], [6.831, 1.205, 8.121], [0.756, 0.115, 11.142], [0.237, 0.528, 5.688], [6.647, 10.227, 7.5], [4.456, 2.57, 5.382], [3.451, 2.866, 6.637], [8.731, 8.992, 11.419], [1.895, 8.942, 5.545], [2.543, 6.105, 12.096], [9.952, 2.892, 6.509], [6.951, 3.549, 5.011], [3.434, 4.455, 6.92], [9.718, 8.455, 5.394], [8.378, 7.651, 5.929], [4.753, 3.49, 10.063], [2.094, 3.453, 9.635], [3.227, 8.516, 6.4], [9.827, 10.146, 11.739], [1.053, 6.797, 11.975], [1.959, 0.024, 12.232], [3.613, 6.975, 6.073], [7.355, 3.681, 10.19], [6.187, 5.996, 10.421], [6.135, 9.835, 6.002], [8.763, 5.956, 9.719], [0.512, 7.299, 8.838], [0.646, 8.389, 14.089], [0.296, 9.447, 7.6], [5.799, 5.492, 6.377], [7.604, 5.234, 10.588], [1.278, 9.612, 9.991], [1.735, -0.043, 21.506], [5.57, 8.711, 21.027], [9.363, 8.24, 18.558], [0.367, -0.039, 22.979], [1.377, 7.024, 19.421], [9.572, 1.706, 22.606], [1.734, 6.957, 21.505], [9.572, 8.705, 22.609], [1.656, 3.503, 19.37], [5.83, 2.784, 14.829], [1.506, 0.118, 19.408], [5.57, 1.113, 16.962], [5.615, 6.96, 22.985], [0.746, 8.882, 18.643], [8.427, -0.044, 23.034], [0.879, 4.624, 15.286], [2.847, 1.707, 21.222], [8.196, 3.846, 17.4], [10.131, 3.355, 16.258], [2.467, 3.567, 14.745], [0.368, 6.96, 22.979], [8.427, 3.457, 23.033], [4.319, 8.706, 22.61], [6.984, 6.957, 21.511], [1.355, 5.491, 16.923], [0.32, 5.213, 21.022], [7.486, 8.627, 18.498], [8.095, 1.707, 21.223], [4.078, 6.519, 18.978], [9.129, 10.367, 14.703], [2.735, 1.473, 15.145], [1.735, 3.457, 21.505], [2.676, 1.77, 18.894], [8.426, 6.956, 23.036], [5.615, -0.041, 22.984], [8.096, 5.208, 21.222], [10.319, 3.47, 13.718], [0.779, 5.228, 18.811], [8.098, 8.706, 21.223], [5.616, 3.459, 22.985], [4.319, 5.206, 22.611], [3.699, 10.328, 15.145], [7.114, 3.316, 19.061], [4.32, 1.706, 22.612], [5.322, 9.642, 16.066], [6.278, 4.745, 16.964], [0.32, 8.711, 21.022], [5.569, 5.212, 21.028], [7.207, 9.501, 11.611], [0.367, 3.458, 22.977], [3.174, 3.458, 23.033], [2.442, 1.862, 17.003], [2.618, 8.714, 17.872], [5.79, 1.544, 18.881], [9.397, 4.97, 18.355], [6.984, -0.044, 21.512], [7.461, 9.122, 16.508], [4.443, 3.189, 18.912], [5.253, 5.324, 14.06], [3.175, -0.043, 23.034], [5.386, 5.167, 18.945], [0.32, 1.712, 21.02], [2.848, 8.707, 21.219], [5.431, 8.824, 17.903], [9.571, 5.207, 22.607], [6.983, 3.457, 21.511], [5.568, 1.712, 21.027], [9.439, 1.954, 14.906], [0.341, 9.561, 16.778], [3.174, 6.957, 23.032], [3.986, 8.559, 19.139], [2.847, 5.207, 21.221], [7.795, 9.975, 15.316], [7.08, -0.03, 19.362], [5.966, 2.284, 12.069], [7.957, 2.076, 16.325], [7.947, 4.779, 15.054], [6.591, 0.299, 14.801], [5.053, 7.768, 15.424], [0.854, 0.88, 14.749], [6.48, 1.59, 15.786], [4.734, 7.016, 13.948], [10.731, 9.711, 15.114], [8.806, 4.376, 13.483], [6.182, 4.469, 15.21], [6.808, 6.801, 19.291], [5.654, 7.785, 12.697], [6.545, 2.258, 13.437], [4.16, 0.372, 19.192], [3.076, 6.82, 13.482], [2.476, 4.531, 12.292], [2.865, 3.45, 13.225]]}, "run_times": ["melt and quench of 2 cells with the learned potential PET-MAD, 64 runs (164 atoms): 3,076 to 6,267 s each on 4 vCPUs (AMD EPYC).", "r²SCAN relaxation, 128 runs (164 atoms): 103 to 547 s each on 16 vCPUs (AMD EPYC, Intel Xeon).", "HSE06 single point, 4 runs (164 atoms): 415 to 1,285 s each on 16 vCPUs (AMD EPYC, Intel Xeon)."]}